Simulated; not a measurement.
{"formula": "TaFe2B4", "space_group": "Immm", "property": "magnetic ground state among collinear orders", "method": {"name": "r²SCAN", "program": "dft", "known_error": "On metals of V to Ni other than oxides and halides in our tests, it told rightly whether a magnet has a net moment or is an antiferromagnet in 82 of 96, made strong magnets' net moments 14% too large on average, and gave moments to 13 of 22 that have no magnetic order. Its competing phases and elements may have used any of our builds. Put on one zero, their energies agreed within 0.13 meV per atom in nine of ten, but about one magnetic run in fifty ended in another state."}, "notes": ["The moments are spins alone, and a site's is that within a sphere whose radius is about 0.4 of its atom's shortest bond.", "The values with spin–orbit coupling rest on a further run, with no atom moved and the spins started along c. All the others leave it out.", "r²SCAN puts the magnetic metals Cr, Fe and Co too low in energy beside many of their compounds, so one that has been made can seem unstable, most of all where that element is among its competing phases.", "Plain r²SCAN's moments in the antiferromagnetic metals that we tested were about right where the measured ones are large, but 1 to 2 μB too high where those are about 2 μB or less. Plain r²SCAN also gives moments, small or large, to many metals that have no magnetic order."], "caution": "Some of these results are doubtful; see the notes after them.", "structure": {"cell": {"a": 2.993, "b": 3.184, "c": 12.677}, "sites": [["Ta", "2a", 0, 0, 0], ["Fe", "4j", 0.5, 0, 0.1852], ["B", "4i", 0, 0, 0.4268], ["B", "4j", 0.5, 0, 0.3514]], "relaxed_in": "r²SCAN", "starting_structure": "a calculated one, made by putting other elements into a structure from the Materials Project or the Crystallography Open Database and relaxing it with the learned potential PET-OMat"}, "values": {"magnetic_order": "antiferromagnetic", "kind_of_order_is_decided_in_this_method": true, "net_moment_μB_per_formula_unit": 0.0, "site_moments_μB": {"Fe": [1.95, -1.95]}, "with_spin_orbit": {"sizes_of_spin_moments_μB": {"Fe": 1.95}}, "without_it_on_the_same_k_points": {"sizes_of_spin_moments_μB": {"Fe": 1.95}}, "list_of_orders": [{"order": "the ground state's order (spins opposed in half of the Fe–Fe pairs at 2.69 Å, none at 3.01 Å and all at 4.72 Å)", "energy_meV_per_magnetic_atom": -45}, {"order": "spins opposed in all of the Fe–Fe pairs at 2.69 Å, none at 3.01 Å and none at 4.72 Å", "energy_meV_per_magnetic_atom": -29}, {"order": "spins opposed in all of the Fe–Fe pairs at 2.69 Å, none at 3.01 Å and all at 4.72 Å", "energy_meV_per_magnetic_atom": -20}, {"order": "spins opposed in half of the Fe–Fe pairs at 2.69 Å, none at 3.01 Å and none at 4.72 Å", "energy_meV_per_magnetic_atom": -13.1}, {"order": "parallel spins (1.4 μB on Fe)", "energy_meV_per_magnetic_atom": 0}]}, "ground_state": {"method": "r²SCAN", "program": "dft", "energy_above_hull_meV_per_atom": 34}, "notes_on_the_results": {"notes": ["By their coarse meshes of k-points, the list's energies can be several meV off.", "Spins are opposed in half of the Fe–Fe pairs at 2.73 Å and in none at 2.99 Å. The spins form (011) layers 1.1 to 1.9 Å apart, two up and two down.", "This is the lowest state found from 16 collinear starts. The list's distances and energies, per Fe, are from rougher runs with fewer k-points, on the structure relaxed from parallel spins. With the two compared states relaxed and with the full k-points, this state lies 63 meV per Fe below parallel spins. The list leaves out further states, from +9.7 up.", "In its magnetic order, a distortion shifts atoms by up to 0.01 Å, which is averaged out in the structure that is given."]}}